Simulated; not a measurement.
{"formula": "BaMn2As2", "space_group": "I4/mmm", "property": "relaxed structure and ground state", "method": {"name": "r²SCAN", "program": "dft", "in_general": "The crystal is relaxed with density functional theory in a plane-wave PAW code, using r²SCAN, a meta-GGA functional, with spin. DFT starts from a learned potential's guess (PET-MAD or PET-OMat) where that lies near the starting structure, and from the starting structure too where the guess goes far. A few collinear magnetic orders are tried wherever a moment survives, and the relaxation keeps the starting symmetry unless such an order lowers it. All this is at 0 K, for perfectly ordered crystals, without zero-point energy, spin–orbit coupling, a Hubbard U or long-range dispersion forces."}, "structure": {"cell": {"a": 4.162, "c": 13.491}, "sites": [["Ba", "2a", 0, 0, 0], ["Mn", "4d", 0, 0.5, 0.25], ["As", "4e", 0, 0, 0.3593]], "relaxed_in": "r²SCAN", "starting_structure": "a calculated one from the Materials Project", "before_relaxation": {"space_group": "I4/mmm", "cell": {"a": 4.264, "c": 13.381}, "sites": [["Ba", "2a", 0, 0, 0], ["Mn", "4d", 0, 0.5, 0.25], ["As", "4e", 0, 0, 0.3619]]}}, "values": {"volume_Å3_per_atom": 23.37, "density_g_per_cm3": 5.64, "formation_energy_eV_per_atom": -0.992, "cohesive_energy_eV_per_atom": 3.84, "band_gap_eV": 0.59, "least_direct_gap_eV": 0.79, "magnetic_order": "antiferromagnetic", "net_spin_moment_μB_per_formula_unit": 0.0, "largest_atomic_spin_moment_μB": 3.94}, "notes_on_the_results": {"notes": ["Relaxed BaMn₂As₂: space group I4/mmm, 5 atoms in the primitive cell, 23.37 Å³ per atom, 5.64 g/cm³", "Neighbours: Ba has 8 As at 3.50 Å [BaAs₈ cube]. Mn has 4 As at 2.55 Å and 4 Mn at 2.94 Å [MnAs₄ tetrahedron]. As has 4 Mn at 2.55 Å and 4 Ba at 3.50 Å. The shortest Ba–Mn distance is 3.96 Å.", "DFT ends in this structure both from the starting structure and from a learned potential's guess.", "Formation energy: −0.992 eV per atom, from bcc Ba (space group Im-3m), antiferromagnetic δ-Mn (space group Im-3m, lower in r²SCAN than its usual form) and black As (space group Cmce, not its usual form).", "Magnetism: antiferromagnetic, with no net moment. Spins are opposed in all of the Mn–Mn pairs at 2.94 Å and in none at 4.16 Å. The spins form alternating (101) layers, 2.0 Å apart. The moments within atomic spheres, whose radii are about 0.4 of each atom's shortest bond and so grow with it, are Mn ±3.94 μB.", "This is the lowest state found from seven collinear starts. On the structure relaxed from parallel spins, rougher runs with fewer k-points give the states these energies in meV per Mn, by the share of Mn–Mn pairs that are opposed: this order (all at 3.01 Å and all at 6.66 Å), −406; all at 3.01 Å and none at 6.66 Å, −390; half at 3.01 Å and all at 6.66 Å, −313; half at 3.01 Å and none at 6.66 Å, −303; parallel, 0. With each relaxed and with the full k-points, this state lies 441 meV per Mn below parallel spins. The list leaves out further states, from −262 up. In the list, the states at −303 and 0 are metals.", "Band gap (r²SCAN): 0.59 eV, indirect, from Γ to a point near k = (0, 0, 0.65). The least direct gap is 0.79 eV, at a point near k = (0, 0, 0.65). Here k is in the reciprocal axes of the conventional cell."]}, "run_times": {"this_calculation": ["r²SCAN single point, 11 runs (spin-polarised): from 7 s (5 atoms, 256 k-points, light settings) to 21 s (5 atoms, 800 k-points) on 4 vCPUs, summing to 1.9 min.", "r²SCAN single point (10 atoms, 144 k-points, spin-polarised, light settings): 8 s on 16 vCPUs (AMD EPYC).", "r²SCAN relaxation, 4 runs (5 atoms, spin-polarised): from 11 s (147 k-points, 3 steps) to 31 s (400 k-points, 8 steps) on 4 vCPUs (AMD EPYC), summing to 73 s.", "r²SCAN relaxation (10 atoms, 100 k-points, spin-polarised, 6 steps): 12 s on 16 vCPUs (AMD EPYC).", "r²SCAN single point with band energies, 2 runs (5 atoms, 400 k-points, spin-polarised): 15 s (bands at 10 k-points) and 33 s (bands at 112 k-points) on 4 vCPUs (AMD EPYC).", "Together these used 21 vCPU-minutes."]}}